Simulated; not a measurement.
{"formula": "Ti5MoBi2", "space_group": "I4/mmm", "property": "vacancy", "of": {"defect": "Bi vacancy", "charge": 0}, "method": {"name": "r²SCAN supercell, relaxed in a fixed cell", "program": "dft", "known_error": "In 25 pure metals the vacancy's energy was 0.3 eV from the measured one on average and up to 1.1 eV off; no alloy or metallic compound was checked, and of magnetic compounds only two oxides, whose O vacancies were 0.3 and 0.9 eV too high."}, "notes": ["The values leave out spin–orbit coupling."], "structure": {"cell": {"a": 4.946, "c": 12.002}, "sites": [["Ti", "2a", 0, 0, 0], ["Ti", "8g", 0, 0.5, 0.1158], ["Mo", "2b", 0, 0, 0.5], ["Bi", "4e", 0, 0, 0.2493]], "relaxed_in": "r²SCAN", "starting_structure": "a calculated one from the Alexandria database"}, "values": {"formation_energy_with_its_atom_put_in_its_element_eV": null, "element_as": null, "change_of_net_moment_muB": null}, "ground_state": {"method": "r²SCAN", "program": "dft", "energy_above_hull_meV_per_atom": 88, "magnetic_order": "none"}, "notes_on_the_results": {"notes": ["Its energy isn't settled. It changes the moments of atoms over 5.0 Å away by up to 0.7 μB, so either its own holes or electrons have settled far from it, or the whole supercell has turned magnetic. In a supercell of 48 atoms that repeats every 9.9 Å, the calculation gave 1.73 eV for the vacancy, against rhombohedral Bi (space group R-3m). The cell's net moment changed by 0.51 μB. A lone vacancy's energy in this crystal may be very different, so nothing here counts as a value. A learned potential (PET-OMat) gave DFT its first guess."]}, "run_times": {"this_property": ["The learned potential PET-OMat, relaxations of a supercell with a vacancy (47 atoms, 1 defect position): 21 s on 16 vCPUs (AMD EPYC).", "r²SCAN relaxation in a fixed cell, 3 runs (3×3×3 k-mesh): from 43 s (48 atoms, 4 steps) to 3.0 min (47 atoms, spin-polarised, 5 steps) on 16 vCPUs, summing to 4.9 min.", "r²SCAN single point, 4 runs (47 atoms, spin-polarised): from 2.5 min (3×3×3 k-mesh) to 20 min (180 k-points) on 16 vCPUs, summing to 30 min.", "r²SCAN single point, 2 runs (8 atoms): 18 s (162 k-points) and 82 s (1,080 k-points) on 4 vCPUs (Intel Xeon).", "Together these used 9.5 vCPU-hours.", "Its runs, timed or not, include those on the perfect crystal, but not any shared ones behind its element's energy."]}}